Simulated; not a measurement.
{"material": "amorphous Mg₀.₆Ca₀.₄O₁ on 4H-SiC", "family": "amorphous insulators on GaN and silicon carbide", "design": {"channel": "4H-SiC", "host": "Mg", "guest": "Ca", "share": 0.4, "nitrogen": 0}, "what": "one periodic stack of amorphous Mg₀.₆Ca₀.₄O₁ and 4H-SiC(0001), with two interfaces", "formula": "Ca23Mg34C120H24O69Si120", "method": "Quenched from the melt with the learned potential PET-MAD, and partly relaxed in r²SCAN with the channel's inner planes held. The barriers use this stack's line-up, HSE06 edges for the channel, and dielectric-dependent PBE0 edges for the vibrating glass. The channel is two mirrored halves, whose backs are capped with hydrogen and face each other across a gap.", "check_against_measurements": {"summary": "Barriers for holes were compared with 18 photoemission values from three groups, mostly of simple oxides on GaN. A change of insulator within one group's values was 0.63 eV off, against 1.03 eV for predicting no change, but among the metal oxides alone it was hardly better than predicting no change. Barriers for electrons failed the same check (1.6 eV off, no better than no change), and oxynitrides, the interface's own dipole and the other properties are unchecked.", "properties": {"barrier for holes": {"bar": "missed, with an error in a change of 0.63 eV, where 0.5 was allowed and predicting no change gives 1.03", "least_change_taken_as_resolved": "0.65 eV"}}, "failed": {"barrier for electrons": "an error in a change of 1.63 eV, against a bar of 0.50 and 1.60 for predicting no change"}}, "known_limit": "Against 12 measured cases on GaN and SiC, ten of this method's conduction edges were within about 0.8 eV, as often high as low. MgO's was about 3 eV too low, and that of an oxide of Al and Ti 1.5 eV too high. So a change in the barrier for electrons between insulators was no better than predicting none.", "caveats": ["By our own rule, a cell is partly crystallised if its cations' strongest Bragg peak is over half a perfect crystal's. Glassy ones have 0.15 to 0.4 of it, and some lie between.", "The hybrid's gaps of these glasses can miss those of real films by about 2 eV either way. Silica's is 9.9 eV against a measured 8.9 (Afanas'ev and Stesmans, 2000), and MgO's barriers on GaN are 2.3 eV for holes and 0.1 for electrons, against a measured 1.2 and 2.8 (Supardan and colleagues, 2019)."], "why_null": "On GaN, this method put the conduction edge about 3 eV too low for MgO, and 1.5 eV too high for an oxide of Al and Ti, so it gives no barrier for electrons for insulators like those.", "quench_ps": 13.8, "partly_crystallised": false, "strongest_bragg_peak_of_the_cations": 0.273, "barriers_ev": {"electrons": null, "holes": 2.664}, "r2scan_gap_at_one_k_point_ev": 1.27, "largest_force_left_ev_angstrom": 0.081, "structure_from_learned_potential": {"lattice_angstrom": [[9.228, 5.328, 0.0], [-9.228, 5.328, 0.0], [0.0, 0.0, 49.516]], "sites_fractional": [["Si", 0.001, 0.5019, 0.554], ["Si", 0.1651, 0.8361, 0.5543], ["Si", 0.9993, 0.0011, 0.5552], ["Si", 0.1663, 0.3358, 0.5538], ["Si", 0.3348, 0.6689, 0.5534], ["Si", 0.3329, 0.1681, 0.5546], ["Si", 0.4997, 0.4999, 0.5454], ["Si", 0.6633, 0.8338, 0.554], ["Si", 0.4981, 0.0018, 0.5558], ["Si", 0.6711, 0.3388, 0.554], ["Si", 0.8331, 0.6651, 0.5536], ["Si", 0.835, 0.1691, 0.5538], ["C", 0.1677, 0.6692, 0.5411], ["C", 0.3333, 0.0025, 0.5414], ["C", 0.1662, 0.1678, 0.5417], ["C", 0.3332, 0.5012, 0.5402], ["C", 0.4998, 0.8367, 0.541], ["C", 0.5005, 0.333, 0.5405], ["C", 0.667, 0.6679, 0.5405], ["C", 0.8326, 0.9996, 0.5414], ["C", 0.6658, 0.168, 0.5419], ["C", 0.8348, 0.5019, 0.5402], ["C", 0.9979, 0.8344, 0.5413], ["C", 0.0013, 0.3354, 0.5405], ["Si", 0.1667, 0.6675, 0.503], ["Si", 0.3332, 0.0001, 0.5032], ["Si", 0.1657, 0.1659, 0.5032], ["Si", 0.3323, 0.5001, 0.5017], ["Si", 0.5, 0.8351, 0.503], ["Si", 0.5, 0.3321, 0.5019], ["Si", 0.6677, 0.6678, 0.5018], ["Si", 0.8334, 0.0002, 0.5031], ["Si", 0.6664, 0.1665, 0.5033], ["Si", 0.8342, 0.5002, 0.5026], ["Si", 0.0, 0.8337, 0.5031], ["Si", 0.9998, 0.3334, 0.5028], ["C", 0.1667, 0.5, 0.49], ["C", 0.3333, 0.8333, 0.49], ["C", 0.1667, 1.0, 0.49], ["C", 0.3333, 0.3333, 0.49], ["C", 0.5, 0.6667, 0.49], ["C", 0.5, 0.1667, 0.49], ["C", 0.6667, 0.5, 0.49], ["C", 0.8333, 0.8333, 0.49], ["C", 0.6667, 1.0, 0.49], ["C", 0.8333, 0.3333, 0.49], ["C", 0.0, 0.6667, 0.49], ["C", 0.0, 0.1667, 0.49], ["Si", 0.1667, 0.5, 0.4517], ["Si", 0.3333, 0.8333, 0.4517], ["Si", 0.1667, 1.0, 0.4517], ["Si", 0.3333, 0.3333, 0.4517], ["Si", 0.5, 0.6667, 0.4517], ["Si", 0.5, 0.1667, 0.4517], ["Si", 0.6667, 0.5, 0.4517], ["Si", 0.8333, 0.8333, 0.4517], ["Si", 0.6667, 1.0, 0.4517], ["Si", 0.8333, 0.3333, 0.4517], ["Si", 0.0, 0.6667, 0.4517], ["Si", 0.0, 0.1667, 0.4517], ["C", 0.1667, 0.6667, 0.439], ["C", 0.3333, 0.0, 0.439], ["C", 0.1667, 0.1667, 0.439], ["C", 0.3333, 0.5, 0.439], ["C", 0.5, 0.8333, 0.439], ["C", 0.5, 0.3333, 0.439], ["C", 0.6667, 0.6667, 0.439], ["C", 0.8333, 0.0, 0.439], ["C", 0.6667, 0.1667, 0.439], ["C", 0.8333, 0.5, 0.439], ["C", 0.0, 0.8333, 0.439], ["C", 0.0, 0.3333, 0.439], ["Si", 0.1667, 0.6667, 0.4009], ["Si", 0.3333, 0.0, 0.4009], ["Si", 0.1667, 0.1667, 0.4009], ["Si", 0.3333, 0.5, 0.4009], ["Si", 0.5, 0.8333, 0.4009], ["Si", 0.5, 0.3333, 0.4009], ["Si", 0.6667, 0.6667, 0.4009], ["Si", 0.8333, 0.0, 0.4009], ["Si", 0.6667, 0.1667, 0.4009], ["Si", 0.8333, 0.5, 0.4009], ["Si", 0.0, 0.8333, 0.4009], ["Si", 0.0, 0.3333, 0.4009], ["C", 1.0, 0.5, 0.3883], ["C", 0.1667, 0.8333, 0.3883], ["C", 0.0, 0.0, 0.3883], ["C", 0.1667, 0.3333, 0.3883], ["C", 0.3333, 0.6667, 0.3883], ["C", 0.3333, 0.1667, 0.3883], ["C", 0.5, 0.5, 0.3883], ["C", 0.6667, 0.8333, 0.3883], ["C", 0.5, 1.0, 0.3883], ["C", 0.6667, 0.3333, 0.3883], ["C", 0.8333, 0.6667, 0.3883], ["C", 0.8333, 0.1667, 0.3883], ["Si", 1.0, 0.5, 0.35], ["Si", 0.1667, 0.8333, 0.35], ["Si", 0.0, 0.0, 0.35], ["Si", 0.1667, 0.3333, 0.35], ["Si", 0.3333, 0.6667, 0.35], ["Si", 0.3333, 0.1667, 0.35], ["Si", 0.5, 0.5, 0.35], ["Si", 0.6667, 0.8333, 0.35], ["Si", 0.5, 1.0, 0.35], ["Si", 0.6667, 0.3333, 0.35], ["Si", 0.8333, 0.6667, 0.35], ["Si", 0.8333, 0.1667, 0.35], ["C", 0.1667, 0.6667, 0.3373], ["C", 0.3333, 0.0, 0.3373], ["C", 0.1667, 0.1667, 0.3373], ["C", 0.3333, 0.5, 0.3373], ["C", 0.5, 0.8333, 0.3373], ["C", 0.5, 0.3333, 0.3373], ["C", 0.6667, 0.6667, 0.3373], ["C", 0.8333, 0.0, 0.3373], ["C", 0.6667, 0.1667, 0.3373], ["C", 0.8333, 0.5, 0.3373], ["C", 0.0, 0.8333, 0.3373], ["C", 0.0, 0.3333, 0.3373], ["H", 0.1667, 0.6667, 0.3157], ["H", 0.3333, 0.0, 0.3157], ["H", 0.1667, 0.1667, 0.3157], ["H", 0.3333, 0.5, 0.3157], ["H", 0.5, 0.8333, 0.3157], ["H", 0.5, 0.3333, 0.3157], ["H", 0.6667, 0.6667, 0.3157], ["H", 0.8333, 0.0, 0.3157], ["H", 0.6667, 0.1667, 0.3157], ["H", 0.8333, 0.5, 0.3157], ["H", 0.0, 0.8333, 0.3157], ["H", 0.0, 0.3333, 0.3157], ["Si", 0.0036, 0.5037, 0.0014], ["Si", 0.1668, 0.832, 0.9992], ["Si", 0.0006, 0.0004, 0.9977], ["Si", 0.1698, 0.3357, 0.999], ["Si", 0.3355, 0.6686, 0.9993], ["Si", 0.3395, 0.1732, 0.9982], ["Si", 0.5044, 0.5055, 0.0003], ["Si", 0.6671, 0.8357, 0.9999], ["Si", 0.4981, 0.0006, 0.0006], ["Si", 0.6708, 0.3389, 0.9998], ["Si", 0.8336, 0.6717, 0.0017], ["Si", 0.8348, 0.1694, 0.9988], ["C", 0.1701, 0.6687, 0.0129], ["C", 0.3318, 0.0025, 0.0121], ["C", 0.169, 0.1685, 0.0111], ["C", 0.3349, 0.5021, 0.0123], ["C", 0.4994, 0.8341, 0.0128], ["C", 0.5043, 0.3373, 0.0123], ["C", 0.6671, 0.6703, 0.0138], ["C", 0.8358, 0.0037, 0.0118], ["C", 0.6684, 0.1701, 0.0121], ["C", 0.8357, 0.5028, 0.0131], ["C", 0.003, 0.8369, 0.0126], ["C", 0.002, 0.3345, 0.0122], ["Si", 0.1677, 0.6674, 0.0509], ["Si", 0.3325, 0.0005, 0.0504], ["Si", 0.167, 0.1666, 0.05], ["Si", 0.3335, 0.5004, 0.0506], ["Si", 0.4996, 0.833, 0.0508], ["Si", 0.5006, 0.3337, 0.0506], ["Si", 0.6665, 0.6674, 0.0512], ["Si", 0.8341, 0.0008, 0.0502], ["Si", 0.6671, 0.1673, 0.0506], ["Si", 0.8334, 0.5001, 0.0511], ["Si", 0.001, 0.8347, 0.0506], ["Si", 0.0003, 0.333, 0.0506], ["C", 0.1667, 0.5, 0.0635], ["C", 0.3333, 0.8333, 0.0635], ["C", 0.1667, 1.0, 0.0635], ["C", 0.3333, 0.3333, 0.0635], ["C", 0.5, 0.6667, 0.0635], ["C", 0.5, 0.1667, 0.0635], ["C", 0.6667, 0.5, 0.0635], ["C", 0.8333, 0.8333, 0.0635], ["C", 0.6667, 1.0, 0.0635], ["C", 0.8333, 0.3333, 0.0635], ["C", 0.0, 0.6667, 0.0635], ["C", 0.0, 0.1667, 0.0635], ["Si", 0.1667, 0.5, 0.1017], ["Si", 0.3333, 0.8333, 0.1017], ["Si", 0.1667, 1.0, 0.1017], ["Si", 0.3333, 0.3333, 0.1017], ["Si", 0.5, 0.6667, 0.1017], ["Si", 0.5, 0.1667, 0.1017], ["Si", 0.6667, 0.5, 0.1017], ["Si", 0.8333, 0.8333, 0.1017], ["Si", 0.6667, 1.0, 0.1017], ["Si", 0.8333, 0.3333, 0.1017], ["Si", 0.0, 0.6667, 0.1017], ["Si", 0.0, 0.1667, 0.1017], ["C", 0.1667, 0.6667, 0.1144], ["C", 0.3333, 0.0, 0.1144], ["C", 0.1667, 0.1667, 0.1144], ["C", 0.3333, 0.5, 0.1144], ["C", 0.5, 0.8333, 0.1144], ["C", 0.5, 0.3333, 0.1144], ["C", 0.6667, 0.6667, 0.1144], ["C", 0.8333, 0.0, 0.1144], ["C", 0.6667, 0.1667, 0.1144], ["C", 0.8333, 0.5, 0.1144], ["C", 0.0, 0.8333, 0.1144], ["C", 0.0, 0.3333, 0.1144], ["Si", 0.1667, 0.6667, 0.1526], ["Si", 0.3333, 0.0, 0.1526], ["Si", 0.1667, 0.1667, 0.1526], ["Si", 0.3333, 0.5, 0.1526], ["Si", 0.5, 0.8333, 0.1526], ["Si", 0.5, 0.3333, 0.1526], ["Si", 0.6667, 0.6667, 0.1526], ["Si", 0.8333, 0.0, 0.1526], ["Si", 0.6667, 0.1667, 0.1526], ["Si", 0.8333, 0.5, 0.1526], ["Si", 0.0, 0.8333, 0.1526], ["Si", 0.0, 0.3333, 0.1526], ["C", 1.0, 0.5, 0.1652], ["C", 0.1667, 0.8333, 0.1652], ["C", 0.0, 0.0, 0.1652], ["C", 0.1667, 0.3333, 0.1652], ["C", 0.3333, 0.6667, 0.1652], ["C", 0.3333, 0.1667, 0.1652], ["C", 0.5, 0.5, 0.1652], ["C", 0.6667, 0.8333, 0.1652], ["C", 0.5, 1.0, 0.1652], ["C", 0.6667, 0.3333, 0.1652], ["C", 0.8333, 0.6667, 0.1652], ["C", 0.8333, 0.1667, 0.1652], ["Si", 1.0, 0.5, 0.2034], ["Si", 0.1667, 0.8333, 0.2034], ["Si", 0.0, 0.0, 0.2034], ["Si", 0.1667, 0.3333, 0.2034], ["Si", 0.3333, 0.6667, 0.2034], ["Si", 0.3333, 0.1667, 0.2034], ["Si", 0.5, 0.5, 0.2034], ["Si", 0.6667, 0.8333, 0.2034], ["Si", 0.5, 1.0, 0.2034], ["Si", 0.6667, 0.3333, 0.2034], ["Si", 0.8333, 0.6667, 0.2034], ["Si", 0.8333, 0.1667, 0.2034], ["C", 0.1667, 0.6667, 0.2161], ["C", 0.3333, 0.0, 0.2161], ["C", 0.1667, 0.1667, 0.2161], ["C", 0.3333, 0.5, 0.2161], ["C", 0.5, 0.8333, 0.2161], ["C", 0.5, 0.3333, 0.2161], ["C", 0.6667, 0.6667, 0.2161], ["C", 0.8333, 0.0, 0.2161], ["C", 0.6667, 0.1667, 0.2161], ["C", 0.8333, 0.5, 0.2161], ["C", 0.0, 0.8333, 0.2161], ["C", 0.0, 0.3333, 0.2161], ["H", 0.1667, 0.6667, 0.2377], ["H", 0.3333, 0.0, 0.2377], ["H", 0.1667, 0.1667, 0.2377], ["H", 0.3333, 0.5, 0.2377], ["H", 0.5, 0.8333, 0.2377], ["H", 0.5, 0.3333, 0.2377], ["H", 0.6667, 0.6667, 0.2377], ["H", 0.8333, 0.0, 0.2377], ["H", 0.6667, 0.1667, 0.2377], ["H", 0.8333, 0.5, 0.2377], ["H", 0.0, 0.8333, 0.2377], ["H", 0.0, 0.3333, 0.2377], ["O", 0.3379, 0.6631, 0.5857], ["O", 0.2252, 0.5346, 0.6905], ["O", 0.7438, 0.9231, 0.7988], ["O", 0.2529, 0.7389, 0.7495], ["O", 0.1816, 0.9139, 0.9019], ["Ca", 0.8566, 0.6927, 0.6647], ["O", 0.1185, 0.357, 0.6361], ["O", 0.8442, 0.1711, 0.5863], ["O", 0.4975, 0.8229, 0.6956], ["Mg", 0.0084, 0.3451, 0.9486], ["O", 0.6741, 0.8337, 0.9064], ["Ca", 0.9981, 0.7217, 0.8304], ["O", 0.413, 0.4776, 0.9116], ["Mg", 0.3429, 0.5012, 0.9478], ["Ca", 0.3597, 0.3217, 0.7455], ["O", 0.0731, 0.8523, 0.7913], ["Mg", 0.4788, 0.4247, 0.6607], ["Ca", 0.4414, 0.5994, 0.7128], ["Mg", 0.8264, 0.52, 0.7812], ["O", 0.6074, 0.3791, 0.7624], ["Ca", 0.6408, 0.6446, 0.6153], ["Mg", 0.1389, 0.0145, 0.7661], ["O", 0.3762, 0.488, 0.8047], ["O", 0.345, 0.7418, 0.8072], ["O", 0.5024, 0.5077, 0.9674], ["O", 0.0063, 0.5089, 0.9679], ["Mg", 0.6878, 0.1042, 0.8818], ["O", 0.161, 0.8397, 0.5871], ["Ca", 0.999, 0.4163, 0.8404], ["Mg", 0.0007, 0.0488, 0.7227], ["O", 0.039, 0.6181, 0.868], ["O", 0.5449, 0.672, 0.8562], ["Mg", 0.9759, 0.3341, 0.6082], ["Ca", 0.7067, 0.4133, 0.7204], ["O", 0.205, 0.1046, 0.7266], ["Mg", 0.9832, 0.8145, 0.6083], ["Mg", 0.1959, 0.3169, 0.7937], ["O", 0.6828, 0.3486, 0.9653], ["O", 0.277, 0.7035, 0.6366], ["Ca", 0.1855, 0.0008, 0.9426], ["O", 0.6632, 0.4725, 0.6441], ["O", 0.6706, 0.3549, 0.5863], ["O", 0.7962, 0.3107, 0.87], ["Mg", 0.1746, 0.6659, 0.9439], ["Mg", 0.4893, 0.6748, 0.8945], ["O", 0.5229, 0.7195, 0.7508], ["O", 0.4701, 0.4062, 0.7022], ["O", 0.8624, 0.7623, 0.8611], ["Mg", 0.6217, 0.2457, 0.8469], ["Mg", 0.8648, 0.8311, 0.7909], ["Mg", 0.8331, 0.106, 0.818], ["Ca", 0.1883, 0.195, 0.6149], ["Ca", 0.8073, 0.8096, 0.9395], ["Ca", 0.5168, 0.3676, 0.938], ["O", 0.0028, 0.0002, 0.5886], ["Mg", 0.3804, 0.9517, 0.8933], ["O", 0.1651, 0.8164, 0.9661], ["O", 0.227, 0.4862, 0.8592], ["O", 0.6798, 0.1812, 0.8125], ["Ca", 0.0866, 0.5507, 0.7236], ["Mg", 0.2834, 0.5335, 0.6176], ["O", 0.4846, 0.9968, 0.589], ["Ca", 0.1443, 0.3008, 0.6772], ["O", 0.0078, 0.2754, 0.806], ["O", 0.6565, 0.8179, 0.5863], ["O", 0.8806, 0.4158, 0.7526], ["Ca", 0.5017, 0.3761, 0.802], ["O", 0.1712, 0.3463, 0.9656], ["O", 0.2007, 0.4326, 0.7591], ["O", 0.3547, 0.1877, 0.9651], ["Ca", 0.3661, 0.3874, 0.8693], ["Ca", 0.5197, 0.2015, 0.6148], ["Ca", 0.3778, 0.1553, 0.6921], ["O", 0.0116, 0.5575, 0.801], ["O", 0.5528, 0.3877, 0.8465], ["Mg", 0.3696, 0.6109, 0.8324], ["O", 0.329, 0.2214, 0.6525], ["Mg", 0.8555, 0.5344, 0.9512], ["O", 0.6643, 0.834, 0.9675], ["Mg", 0.1855, 0.7471, 0.7859], ["O", 0.9771, 0.6699, 0.6336], ["Mg", 0.7478, 0.3699, 0.6647], ["O", 0.7628, 0.0263, 0.8541], ["O", 0.8946, 0.5272, 0.6905], ["O", 0.3501, 0.7462, 0.906], ["O", 0.8356, 0.1852, 0.9653], ["O", 0.1758, 0.3537, 0.5863], ["O", 0.8425, 0.3456, 0.6346], ["Mg", 0.1866, 0.5899, 0.8871], ["Mg", 0.3856, 0.696, 0.6657], ["Mg", 0.8379, 0.4998, 0.6104], ["O", 0.9371, 0.1264, 0.6954], ["Mg", 0.896, 0.4706, 0.894], ["O", 0.06, 0.4815, 0.918], ["Ca", 0.0622, 0.5468, 0.6552], ["O", 0.9926, 0.4957, 0.5865], ["O", 0.9147, 0.9372, 0.7547], ["Ca", 0.6991, 0.0596, 0.6985], ["Mg", 0.7493, 0.8565, 0.8695], ["O", 0.3324, 0.6638, 0.9653], ["O", 0.8349, 0.8324, 0.6347], ["Mg", 0.4488, 0.8461, 0.7344], ["O", 0.3466, 0.185, 0.5872], ["Ca", 0.5274, 0.8656, 0.9383], ["Ca", 0.6696, 0.2014, 0.7687], ["Mg", 0.3111, 0.812, 0.6043], ["Mg", 0.3639, 0.622, 0.7764], ["O", 0.7698, 0.6264, 0.8063], ["Ca", 0.5448, 0.937, 0.8268], ["O", 0.4473, 0.5729, 0.6441], ["O", 0.8243, 0.6578, 0.5863], ["Mg", 0.0214, 0.4108, 0.7776], ["O", 0.9981, 0.9907, 0.9648], ["O", 0.5784, 0.083, 0.9155], ["O", 0.6176, 0.2214, 0.6906], ["O", 0.6344, 0.0215, 0.7425], ["O", 0.4975, 0.0455, 0.8613], ["O", 0.499, 0.0034, 0.9682], ["Ca", 0.8033, 0.9903, 0.613], ["Mg", 0.7056, 0.9018, 0.7603], ["Mg", 0.6541, 0.1637, 0.9506], ["Mg", 0.9947, 0.755, 0.8891], ["Mg", 0.6808, 0.6041, 0.8432], ["O", 0.8258, 0.669, 0.9693], ["O", 0.8558, 0.6016, 0.9152], ["O", 0.2765, 0.1984, 0.7834]]}, "structure_after_r2scan": {"lattice_angstrom": [[9.228, 5.328, 0.0], [-9.228, 5.328, 0.0], [0.0, 0.0, 49.516]], "sites_fractional": [["Si", 0.0004, 0.4994, 0.554], ["Si", 0.164, 0.8335, 0.5545], ["Si", 0.9987, 0.9984, 0.5553], ["Si", 0.166, 0.3336, 0.5539], ["Si", 0.3342, 0.6662, 0.5533], ["Si", 0.334, 0.1666, 0.5549], ["Si", 0.4987, 0.4978, 0.5452], ["Si", 0.6624, 0.8306, 0.554], ["Si", 0.4971, 0.9978, 0.5554], ["Si", 0.6706, 0.3371, 0.5532], ["Si", 0.8322, 0.6625, 0.5534], ["Si", 0.8328, 0.1652, 0.5537], ["C", 0.167, 0.6671, 0.5413], ["C", 0.3324, 0.0001, 0.5417], ["C", 0.1663, 0.1658, 0.5421], ["C", 0.3321, 0.499, 0.5401], ["C", 0.4992, 0.8337, 0.541], ["C", 0.4997, 0.3312, 0.5403], ["C", 0.6664, 0.6657, 0.5405], ["C", 0.8321, 0.9972, 0.5415], ["C", 0.6647, 0.1655, 0.5418], ["C", 0.8352, 0.5005, 0.5401], ["C", 0.9975, 0.8324, 0.5415], ["C", 0.0001, 0.3327, 0.5408], ["Si", 0.1666, 0.6673, 0.5031], ["Si", 0.3328, 0.9996, 0.5033], ["Si", 0.1656, 0.1654, 0.5034], ["Si", 0.3322, 0.4997, 0.5016], ["Si", 0.4999, 0.8345, 0.503], ["Si", 0.4997, 0.3319, 0.5017], ["Si", 0.6673, 0.6671, 0.5017], ["Si", 0.8332, 0.9997, 0.5032], ["Si", 0.6663, 0.166, 0.5033], ["Si", 0.8345, 0.5001, 0.5025], ["Si", 1.0, 0.8333, 0.5031], ["Si", 0.9996, 0.3328, 0.5029], ["C", 0.1667, 0.5, 0.49], ["C", 0.3333, 0.8333, 0.49], ["C", 0.1667, 1.0, 0.49], ["C", 0.3333, 0.3333, 0.49], ["C", 0.5, 0.6667, 0.49], ["C", 0.5, 0.1667, 0.49], ["C", 0.6667, 0.5, 0.49], ["C", 0.8333, 0.8333, 0.49], ["C", 0.6667, 1.0, 0.49], ["C", 0.8333, 0.3333, 0.49], ["C", 0.0, 0.6667, 0.49], ["C", 0.0, 0.1667, 0.49], ["Si", 0.1667, 0.5, 0.4517], ["Si", 0.3333, 0.8333, 0.4517], ["Si", 0.1667, 1.0, 0.4517], ["Si", 0.3333, 0.3333, 0.4517], ["Si", 0.5, 0.6667, 0.4517], ["Si", 0.5, 0.1667, 0.4517], ["Si", 0.6667, 0.5, 0.4517], ["Si", 0.8333, 0.8333, 0.4517], ["Si", 0.6667, 1.0, 0.4517], ["Si", 0.8333, 0.3333, 0.4517], ["Si", 0.0, 0.6667, 0.4517], ["Si", 0.0, 0.1667, 0.4517], ["C", 0.1667, 0.6667, 0.439], ["C", 0.3333, 0.0, 0.439], ["C", 0.1667, 0.1667, 0.439], ["C", 0.3333, 0.5, 0.439], ["C", 0.5, 0.8333, 0.439], ["C", 0.5, 0.3333, 0.439], ["C", 0.6667, 0.6667, 0.439], ["C", 0.8333, 0.0, 0.439], ["C", 0.6667, 0.1667, 0.439], ["C", 0.8333, 0.5, 0.439], ["C", 0.0, 0.8333, 0.439], ["C", 0.0, 0.3333, 0.439], ["Si", 0.1667, 0.6667, 0.4009], ["Si", 0.3333, 0.0, 0.4009], ["Si", 0.1667, 0.1667, 0.4009], ["Si", 0.3333, 0.5, 0.4009], ["Si", 0.5, 0.8333, 0.4009], ["Si", 0.5, 0.3333, 0.4009], ["Si", 0.6667, 0.6667, 0.4009], ["Si", 0.8333, 0.0, 0.4009], ["Si", 0.6667, 0.1667, 0.4009], ["Si", 0.8333, 0.5, 0.4009], ["Si", 0.0, 0.8333, 0.4009], ["Si", 0.0, 0.3333, 0.4009], ["C", 1.0, 0.5, 0.3883], ["C", 0.1667, 0.8333, 0.3883], ["C", 0.0, 0.0, 0.3883], ["C", 0.1667, 0.3333, 0.3883], ["C", 0.3333, 0.6667, 0.3883], ["C", 0.3333, 0.1667, 0.3883], ["C", 0.5, 0.5, 0.3883], ["C", 0.6667, 0.8333, 0.3883], ["C", 0.5, 1.0, 0.3883], ["C", 0.6667, 0.3333, 0.3883], ["C", 0.8333, 0.6667, 0.3883], ["C", 0.8333, 0.1667, 0.3883], ["Si", 1.0, 0.5, 0.35], ["Si", 0.1667, 0.8333, 0.35], ["Si", 0.0, 0.0, 0.35], ["Si", 0.1667, 0.3333, 0.35], ["Si", 0.3333, 0.6667, 0.35], ["Si", 0.3333, 0.1667, 0.35], ["Si", 0.5, 0.5, 0.35], ["Si", 0.6667, 0.8333, 0.35], ["Si", 0.5, 1.0, 0.35], ["Si", 0.6667, 0.3333, 0.35], ["Si", 0.8333, 0.6667, 0.35], ["Si", 0.8333, 0.1667, 0.35], ["C", 0.1667, 0.6667, 0.3373], ["C", 0.3333, 0.0, 0.3373], ["C", 0.1667, 0.1667, 0.3373], ["C", 0.3333, 0.5, 0.3373], ["C", 0.5, 0.8333, 0.3373], ["C", 0.5, 0.3333, 0.3373], ["C", 0.6667, 0.6667, 0.3373], ["C", 0.8333, 0.0, 0.3373], ["C", 0.6667, 0.1667, 0.3373], ["C", 0.8333, 0.5, 0.3373], ["C", 0.0, 0.8333, 0.3373], ["C", 0.0, 0.3333, 0.3373], ["H", 0.1667, 0.6667, 0.3157], ["H", 0.3333, 0.0, 0.3157], ["H", 0.1667, 0.1667, 0.3157], ["H", 0.3333, 0.5, 0.3157], ["H", 0.5, 0.8333, 0.3157], ["H", 0.5, 0.3333, 0.3157], ["H", 0.6667, 0.6667, 0.3157], ["H", 0.8333, 0.0, 0.3157], ["H", 0.6667, 0.1667, 0.3157], ["H", 0.8333, 0.5, 0.3157], ["H", 0.0, 0.8333, 0.3157], ["H", 0.0, 0.3333, 0.3157], ["Si", 0.0018, 0.5016, 0.0015], ["Si", 0.1656, 0.8297, 0.9995], ["Si", 0.9995, 0.9985, 0.9981], ["Si", 0.1678, 0.3328, 0.9995], ["Si", 0.3338, 0.6659, 0.9997], ["Si", 0.3376, 0.1706, 0.9985], ["Si", 0.5031, 0.5033, 0.0004], ["Si", 0.6658, 0.8339, 0.0003], ["Si", 0.4961, 0.9977, 0.0009], ["Si", 0.6686, 0.3354, 0.0001], ["Si", 0.8326, 0.6699, 0.0014], ["Si", 0.8323, 0.1661, 0.9992], ["C", 0.1686, 0.6665, 0.013], ["C", 0.3306, 0.0004, 0.0122], ["C", 0.1677, 0.1664, 0.0113], ["C", 0.3337, 0.4998, 0.0124], ["C", 0.4982, 0.832, 0.0129], ["C", 0.5027, 0.3353, 0.0123], ["C", 0.6664, 0.6685, 0.0136], ["C", 0.8346, 0.0015, 0.0119], ["C", 0.6664, 0.1672, 0.0123], ["C", 0.8341, 0.501, 0.0129], ["C", 0.0017, 0.8346, 0.0126], ["C", 0.0001, 0.3325, 0.0122], ["Si", 0.1674, 0.6669, 0.051], ["Si", 0.3321, 0.0, 0.0504], ["Si", 0.1667, 0.1661, 0.05], ["Si", 0.3333, 0.5, 0.0506], ["Si", 0.4993, 0.8325, 0.0508], ["Si", 0.5003, 0.3333, 0.0506], ["Si", 0.6663, 0.667, 0.0511], ["Si", 0.8339, 0.0004, 0.0503], ["Si", 0.6667, 0.1668, 0.0506], ["Si", 0.8331, 0.4999, 0.051], ["Si", 0.0007, 0.8342, 0.0506], ["Si", 0.9999, 0.3326, 0.0507], ["C", 0.1667, 0.5, 0.0635], ["C", 0.3333, 0.8333, 0.0635], ["C", 0.1667, 1.0, 0.0635], ["C", 0.3333, 0.3333, 0.0635], ["C", 0.5, 0.6667, 0.0635], ["C", 0.5, 0.1667, 0.0635], ["C", 0.6667, 0.5, 0.0635], ["C", 0.8333, 0.8333, 0.0635], ["C", 0.6667, 1.0, 0.0635], ["C", 0.8333, 0.3333, 0.0635], ["C", 0.0, 0.6667, 0.0635], ["C", 0.0, 0.1667, 0.0635], ["Si", 0.1667, 0.5, 0.1017], ["Si", 0.3333, 0.8333, 0.1017], ["Si", 0.1667, 1.0, 0.1017], ["Si", 0.3333, 0.3333, 0.1017], ["Si", 0.5, 0.6667, 0.1017], ["Si", 0.5, 0.1667, 0.1017], ["Si", 0.6667, 0.5, 0.1017], ["Si", 0.8333, 0.8333, 0.1017], ["Si", 0.6667, 1.0, 0.1017], ["Si", 0.8333, 0.3333, 0.1017], ["Si", 0.0, 0.6667, 0.1017], ["Si", 0.0, 0.1667, 0.1017], ["C", 0.1667, 0.6667, 0.1144], ["C", 0.3333, 0.0, 0.1144], ["C", 0.1667, 0.1667, 0.1144], ["C", 0.3333, 0.5, 0.1144], ["C", 0.5, 0.8333, 0.1144], ["C", 0.5, 0.3333, 0.1144], ["C", 0.6667, 0.6667, 0.1144], ["C", 0.8333, 0.0, 0.1144], ["C", 0.6667, 0.1667, 0.1144], ["C", 0.8333, 0.5, 0.1144], ["C", 0.0, 0.8333, 0.1144], ["C", 0.0, 0.3333, 0.1144], ["Si", 0.1667, 0.6667, 0.1526], ["Si", 0.3333, 0.0, 0.1526], ["Si", 0.1667, 0.1667, 0.1526], ["Si", 0.3333, 0.5, 0.1526], ["Si", 0.5, 0.8333, 0.1526], ["Si", 0.5, 0.3333, 0.1526], ["Si", 0.6667, 0.6667, 0.1526], ["Si", 0.8333, 0.0, 0.1526], ["Si", 0.6667, 0.1667, 0.1526], ["Si", 0.8333, 0.5, 0.1526], ["Si", 0.0, 0.8333, 0.1526], ["Si", 0.0, 0.3333, 0.1526], ["C", 1.0, 0.5, 0.1652], ["C", 0.1667, 0.8333, 0.1652], ["C", 0.0, 0.0, 0.1652], ["C", 0.1667, 0.3333, 0.1652], ["C", 0.3333, 0.6667, 0.1652], ["C", 0.3333, 0.1667, 0.1652], ["C", 0.5, 0.5, 0.1652], ["C", 0.6667, 0.8333, 0.1652], ["C", 0.5, 1.0, 0.1652], ["C", 0.6667, 0.3333, 0.1652], ["C", 0.8333, 0.6667, 0.1652], ["C", 0.8333, 0.1667, 0.1652], ["Si", 1.0, 0.5, 0.2034], ["Si", 0.1667, 0.8333, 0.2034], ["Si", 0.0, 0.0, 0.2034], ["Si", 0.1667, 0.3333, 0.2034], ["Si", 0.3333, 0.6667, 0.2034], ["Si", 0.3333, 0.1667, 0.2034], ["Si", 0.5, 0.5, 0.2034], ["Si", 0.6667, 0.8333, 0.2034], ["Si", 0.5, 1.0, 0.2034], ["Si", 0.6667, 0.3333, 0.2034], ["Si", 0.8333, 0.6667, 0.2034], ["Si", 0.8333, 0.1667, 0.2034], ["C", 0.1667, 0.6667, 0.2161], ["C", 0.3333, 0.0, 0.2161], ["C", 0.1667, 0.1667, 0.2161], ["C", 0.3333, 0.5, 0.2161], ["C", 0.5, 0.8333, 0.2161], ["C", 0.5, 0.3333, 0.2161], ["C", 0.6667, 0.6667, 0.2161], ["C", 0.8333, 0.0, 0.2161], ["C", 0.6667, 0.1667, 0.2161], ["C", 0.8333, 0.5, 0.2161], ["C", 0.0, 0.8333, 0.2161], ["C", 0.0, 0.3333, 0.2161], ["H", 0.1667, 0.6667, 0.2377], ["H", 0.3333, 0.0, 0.2377], ["H", 0.1667, 0.1667, 0.2377], ["H", 0.3333, 0.5, 0.2377], ["H", 0.5, 0.8333, 0.2377], ["H", 0.5, 0.3333, 0.2377], ["H", 0.6667, 0.6667, 0.2377], ["H", 0.8333, 0.0, 0.2377], ["H", 0.6667, 0.1667, 0.2377], ["H", 0.8333, 0.5, 0.2377], ["H", 0.0, 0.8333, 0.2377], ["H", 0.0, 0.3333, 0.2377], ["O", 0.3366, 0.6585, 0.5858], ["O", 0.2218, 0.5162, 0.6908], ["O", 0.7305, 0.8971, 0.7985], ["O", 0.2417, 0.7074, 0.7502], ["O", 0.1656, 0.8896, 0.9031], ["Ca", 0.8428, 0.6744, 0.6648], ["O", 0.1059, 0.3498, 0.6361], ["O", 0.8372, 0.1627, 0.5863], ["O", 0.4921, 0.8042, 0.6948], ["Mg", 0.0032, 0.3374, 0.9497], ["O", 0.6664, 0.8239, 0.9062], ["Ca", 0.9854, 0.6982, 0.8307], ["O", 0.4038, 0.466, 0.912], ["Mg", 0.3382, 0.4938, 0.9485], ["Ca", 0.3474, 0.3039, 0.7457], ["O", 0.06, 0.8281, 0.791], ["Mg", 0.4649, 0.4069, 0.6603], ["Ca", 0.4452, 0.5838, 0.7107], ["Mg", 0.8086, 0.4904, 0.7817], ["O", 0.5922, 0.355, 0.7628], ["Ca", 0.6338, 0.6352, 0.6147], ["Mg", 0.1264, 0.9909, 0.7659], ["O", 0.3621, 0.4656, 0.8037], ["O", 0.3301, 0.7187, 0.8073], ["O", 0.5008, 0.505, 0.9675], ["O", 0.0035, 0.5051, 0.9679], ["Mg", 0.6739, 0.079, 0.8822], ["O", 0.1582, 0.8342, 0.5874], ["Ca", 0.9862, 0.392, 0.8411], ["Mg", 0.9916, 0.0367, 0.7234], ["O", 0.0243, 0.5942, 0.8682], ["O", 0.5306, 0.6475, 0.8565], ["Mg", 0.9676, 0.3259, 0.6075], ["Ca", 0.6942, 0.3927, 0.7202], ["O", 0.1939, 0.0842, 0.727], ["Mg", 0.9795, 0.8065, 0.6085], ["Mg", 0.1809, 0.2929, 0.7937], ["O", 0.679, 0.3421, 0.9656], ["O", 0.2682, 0.6953, 0.6369], ["Ca", 0.1827, 0.9955, 0.9432], ["O", 0.6519, 0.459, 0.6446], ["O", 0.6715, 0.3542, 0.5855], ["O", 0.783, 0.2859, 0.8699], ["Mg", 0.1689, 0.6594, 0.9446], ["Mg", 0.4814, 0.6624, 0.8951], ["O", 0.5087, 0.6907, 0.75], ["O", 0.4691, 0.3888, 0.7027], ["O", 0.8501, 0.7402, 0.8608], ["Mg", 0.6081, 0.2218, 0.847], ["Mg", 0.8514, 0.8053, 0.7905], ["Mg", 0.816, 0.0803, 0.8177], ["Ca", 0.187, 0.1893, 0.6141], ["Ca", 0.8055, 0.8116, 0.9405], ["Ca", 0.5163, 0.3642, 0.9387], ["O", 0.0007, 0.9952, 0.589], ["Mg", 0.3661, 0.9306, 0.8939], ["O", 0.1639, 0.8133, 0.9664], ["O", 0.2139, 0.4637, 0.8592], ["O", 0.6634, 0.1568, 0.812], ["Ca", 0.0769, 0.5144, 0.7244], ["Mg", 0.2732, 0.5233, 0.6167], ["O", 0.4842, 0.9891, 0.5888], ["Ca", 0.132, 0.281, 0.6758], ["O", 0.9938, 0.2489, 0.8069], ["O", 0.6554, 0.812, 0.5864], ["O", 0.862, 0.3857, 0.753], ["Ca", 0.485, 0.3508, 0.8022], ["O", 0.1676, 0.3413, 0.9661], ["O", 0.1769, 0.4029, 0.7592], ["O", 0.352, 0.1831, 0.9653], ["Ca", 0.3606, 0.3762, 0.8702], ["Ca", 0.5356, 0.1922, 0.6126], ["Ca", 0.3644, 0.1381, 0.6921], ["O", 0.9954, 0.5307, 0.8014], ["O", 0.5403, 0.3655, 0.8464], ["Mg", 0.3555, 0.586, 0.8319], ["O", 0.2977, 0.2091, 0.6556], ["Mg", 0.8492, 0.5256, 0.9515], ["O", 0.6618, 0.8322, 0.9678], ["Mg", 0.1689, 0.7196, 0.7859], ["O", 0.9694, 0.6594, 0.6341], ["Mg", 0.736, 0.3537, 0.6644], ["O", 0.7484, 0.0028, 0.8538], ["O", 0.8827, 0.5064, 0.6906], ["O", 0.3392, 0.7293, 0.9061], ["O", 0.8301, 0.1786, 0.9655], ["O", 0.1759, 0.3509, 0.5866], ["O", 0.8262, 0.3309, 0.6334], ["Mg", 0.1751, 0.5695, 0.8875], ["Mg", 0.3746, 0.6774, 0.6652], ["Mg", 0.8357, 0.4949, 0.6095], ["O", 0.9263, 0.1161, 0.6968], ["Mg", 0.8809, 0.4443, 0.8945], ["O", 0.0474, 0.4629, 0.918], ["Ca", 0.0522, 0.5324, 0.655], ["O", 0.9921, 0.4921, 0.5867], ["O", 0.8996, 0.9104, 0.7538], ["Ca", 0.6865, 0.0411, 0.6984], ["Mg", 0.738, 0.8351, 0.8694], ["O", 0.3286, 0.6586, 0.9655], ["O", 0.8255, 0.8199, 0.6354], ["Mg", 0.4345, 0.8179, 0.7336], ["O", 0.3522, 0.1844, 0.5876], ["Ca", 0.5181, 0.8549, 0.9394], ["Ca", 0.649, 0.1743, 0.7683], ["Mg", 0.3076, 0.8045, 0.6042], ["Mg", 0.3443, 0.5985, 0.7752], ["O", 0.7574, 0.6023, 0.8063], ["Ca", 0.529, 0.9129, 0.8272], ["O", 0.4364, 0.5567, 0.6434], ["O", 0.8218, 0.6535, 0.5864], ["Mg", 0.9999, 0.38, 0.7785], ["O", 0.9973, 0.989, 0.9651], ["O", 0.568, 0.0687, 0.9157], ["O", 0.604, 0.2005, 0.6899], ["O", 0.6168, 0.9946, 0.7425], ["O", 0.4823, 0.0204, 0.8613], ["O", 0.4952, 0.9979, 0.9684], ["Ca", 0.8013, 0.9822, 0.6128], ["Mg", 0.6895, 0.8751, 0.76], ["Mg", 0.6488, 0.1563, 0.9505], ["Mg", 0.9782, 0.7295, 0.8898], ["Mg", 0.6683, 0.5817, 0.843], ["O", 0.8262, 0.6669, 0.9689], ["O", 0.8339, 0.5722, 0.9147], ["O", 0.2615, 0.1744, 0.7834]]}, "definitions": "The barrier for holes is the channel's valence edge less the insulator's, and that for electrons is the insulator's conduction edge less the channel's. By our own rule, the glass's valence edge passes over one filled level for every 20 anions, which in oxides usually puts it 0.2 to 0.7 eV under the highest, and with nitrogen can put it further. Its conduction edge passes over up to as many empty levels that are spread over fewer than ten atoms.", "run_times": ["r²SCAN and HSE06 on the channel's crystal (8 atoms): 8 s on 16 vCPUs (Intel Xeon).", "melt, quench and vibrations of the glass with PET-MAD, 6 runs (120 atoms): 1,305 to 1,945 s each on 4 vCPUs (AMD EPYC, Intel Xeon).", "r²SCAN relaxation of the glass in the DFT code, 6 runs (120 atoms): 197 to 710 s each on 16 vCPUs (Intel Xeon).", "levels of the glass in the DFT code, once with HSE06 and twice with dielectric-dependent PBE0, 6 runs (120 atoms): 541 to 1,906 s each on 16 vCPUs (Intel Xeon).", "melt and quench of the insulator on the channel with PET-MAD, 10 runs (294 atoms): 985 to 1,802 s each on 16 vCPUs (AMD EPYC, Intel Xeon).", "r²SCAN relaxation of the stack in the DFT code, 10 runs (390 atoms): 245 to 599 s each on 16 vCPUs (Intel Xeon)."]}